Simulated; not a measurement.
{"formula": "Mg2Te3", "space_group": "C2/c", "property": "band gap", "method": {"name": "HSE06, without phonons or spin–orbit coupling, but for the values that name the coupling", "program": "dft", "known_error": "In our tests on 150 semiconductors to which it gave 1 to 4 eV, HSE06 missed the measured gap by 0.3 eV on average, and was up to about 1 eV too narrow in ionic ones."}, "notes": ["HSE06's band edges were sought on its k-mesh, at points where the ground state's bands lie at or near their edges, and where its own levels pointed to a narrower gap. So a place that symmetry doesn't fix is usually taken from those bands, and is only rough.", "The change that spin–orbit coupling makes to the gap is from HSE06 made self-consistent with it.", "In our tests on 16 gaps under 4 eV, HSE06 with the coupling was 0.2 eV narrower than measured on average, and it can be 1 eV narrower in an ionic crystal.", "Coordinates of k are in the reciprocal axes of the conventional cell."], "values": {"band_gap_eV": 1.86, "gap_type": "indirect", "valence_top_at": "zone-boundary point k = (0.5, 0.5, 0)", "conduction_bottom_at": "near k = (0, 0.27, 0)", "least_direct_gap_eV": 2.13, "least_direct_gap_at": "near k = (0, 0.27, 0)", "band_gap_with_spin_orbit_eV": 1.81, "least_direct_gap_with_spin_orbit_eV": 1.99}, "structure": {"cell": {"a": 11.907, "b": 6.109, "c": 8.158, "beta": 103.43}, "sites": [["Mg", "8f", 0.12, 0.1897, 0.1001], ["Te", "4e", 0, 0.8727, 0.25], ["Te", "8f", 0.1818, 0.4246, 0.4144]], "relaxed_in": "r²SCAN+rVV10", "starting_structure": "a calculated one from the Open Quantum Materials Database"}, "ground_state": {"method": "r²SCAN+rVV10", "program": "dft", "energy_above_hull_meV_per_atom": 84, "band_gap_eV": 1.6, "band_gap_with_spin_orbit_eV": 1.55, "magnetic_order": "none"}, "run_times": {"this_property": ["HSE06 single point with band energies, 2 runs (10 atoms): 13 s (18 k-points, bands at 2 k-points) and 18 s (30 k-points, bands at 11 k-points) on 16 vCPUs (AMD EPYC).", "HSE06+SOC single point with band energies (10 atoms, 18 k-points, bands at 2 k-points): 82 s on 16 vCPUs (AMD EPYC).", "Together these used 30 vCPU-minutes."]}}